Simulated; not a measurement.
{"formula": "BaNi2Sn", "space_group": "R-3m", "property": "electric field gradients and quadrupole couplings", "method": {"name": "r²SCAN", "program": "our DFT code", "known_error": "In our tests on 74 crystals, 83 quadrupole couplings of various elements lay typically 10% from the measured ones, and within 25% four times in five, though small ones can be far off."}, "notes": ["The gradients are for atoms at rest. Vzz is the tensor's principal value of largest size. A coupling is the size of eQVzz/h, for the isotope's tabulated quadrupole moment Q (Stone, IAEA, INDC(NDS)-0833, 2021).", "Spin–orbit coupling is left out, which can move the gradients at and beside Sn. In our tests it moved some heavy elements' by next to nothing, and Bi's in Bi₂Se₃ by over half.", "The gradient at Ni is less sure than the known error says. In our repeats of gradients over 0.3 × 10²¹ V/m² that passed our other checks, our DFT code's and VASP's sizes differed by over a quarter at 17 of 48 sites of Ni and 12 of 44 of Ir, against 4% of all others."], "caution": "Some of these results are doubtful; see the notes after them.", "values": {"sites": {"Ba": {"Vzz_1e21_V_per_m2": -16.2, "asymmetry": 0.0, "Vzz_axis": "along c (towards a neighbouring Ni)", "isotope": "137Ba", "quadrupole_coupling_size_MHz": 92.7, "highest_NQR_line_MHz": 46.3}, "Ni": {"Vzz_1e21_V_per_m2": 3.7, "asymmetry": 0.0, "isotope": "61Ni", "quadrupole_coupling_size_MHz": 14.5, "highest_NQR_line_MHz": 7.24}, "Sn": {"Vzz_1e21_V_per_m2": 19.0, "asymmetry": 0.0}}}, "structure": {"cell": {"a": 4.387, "c": 16.726}, "sites": [["Ba", "3a", 0, 0, 0], ["Ni", "6c", 0, 0, 0.1847], ["Sn", "3b", 0, 0, 0.5]], "relaxed_in": "r²SCAN", "starting_structure": "a calculated one from the Alexandria database"}, "ground_state": {"method": "r²SCAN", "program": "our DFT code", "energy_above_hull_meV_per_atom": 122, "magnetic_order": "none"}, "notes_on_the_results": {"notes": ["At Ni and Sn, a coarser mesh of k-points may change the gradient by up to a quarter, or by 0.04 × 10²¹ V/m² where it is small."]}, "run_times": {"this_property": ["Our DFT code, r²SCAN single point with electric field gradients, 2 runs (4 atoms): 11 s (5,324 k-points) and 22 s (12,800 k-points) on 16 vCPUs (AMD EPYC)."]}}